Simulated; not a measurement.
{"material": "amorphous Ta₆₃Ti₃₇ oxide", "family": "optical oxide films and glasses", "design": {"base": "Ta", "second": "Ti", "second_percent": 37, "third": null, "third_percent": 0, "fourth": null, "fourth_percent": 0}, "nominal_atomic_percent": {"O": 69.83, "Ta": 19.0, "Ti": 11.16}, "method": "One cell of this glass, which learned potentials quenched from the melt and DFT then relaxed. One cell's values scatter about the glass's. Springs kept the hot anions from pairing. So fast a quench leaves more disorder than a real glass has, and the composition may really crystallise or unmix. VASP then calculated the cells in r²SCAN+rVV10 at one k-point, without spin. A cell counts as relaxed if no force is over 0.15 eV/Å. A learned potential proposes how the ions follow a strain or a field, and directions in which it slides are pinned. That can leave one cell's modulus a fifth too high. The moduli are Voigt's averages, an upper bound. Neighbours are counted within 1.32 times the cation's usual distance to its three nearest anions, and their means are over the cations. The mean bond length averages each kind of bond's median. The formation energy is from the elements' crystals and molecules, whose runs had their own cutoff and k-meshes, with no correction. The electrons' responses are plain r²SCAN's. The spectrum is of independent electrons on a finer mesh, with the empty bands raised by HSE06's shift. Tauc's line is fitted where α is 30,000 to 200,000 per cm, and no gap is given where it ends well below the cells' lowest transitions. The index is at 633 nm, from ε∞ in a finite field, with that spectrum's dispersion.", "check_against_measurements": {"summary": "Against measurements on dense films and bulk glasses of oxides and oxynitrides, this method's mean error, and its root-mean-square error in a change, were: density 1% low and 5% (45 cases); Young's modulus 18% low and 21% (29 cases); index 1% high and 3% (34 cases); dielectric constant κ 3% low and 37% (76 cases); Tauc gap 13% low and 23% (31 cases, and 1 with no value). Over amorphous materials of all sorts, they were 1% high and 2% for 50 bond lengths, and 1% high and 13% for 53 coordination numbers. No formation energy or thermal conductivity was compared.", "properties": {"density": {"bar": "met", "least_change_taken_as_resolved": "12%"}, "Young's modulus": {"bar": "missed, with an error in a change of 21% (23% among films), against a bar of 11% and 64% for predicting no change", "least_change_taken_as_resolved": "26%"}, "refractive index": {"bar": "missed, with an error in a change of 4.1% among films, against a bar of 3.5% and 19% for predicting no change", "least_change_taken_as_resolved": "7%"}, "dielectric constant κ": {"bar": "missed, with an error in a change of 37% (45% among films), against a bar of 15% and 90% for predicting no change", "least_change_taken_as_resolved": "57%"}, "Tauc gap": {"bar": "missed, with an error in a change of 23%, against a bar of 9% and 39% for predicting no change", "least_change_taken_as_resolved": "26%"}, "mean bond length": {"bar": "missed, with an error in a change of 2.7% among films, against a bar of 2% and 22% for predicting no change", "least_change_taken_as_resolved": "4%"}, "mean coordination number": {"bar": "missed, with an error in a change of 13% (15% among films), against a bar of 10% and 69% for predicting no change", "least_change_taken_as_resolved": "17%"}}}, "atoms_in_the_cell": {"O": 67, "Ta": 18, "Ti": 11}, "density_g_per_cm3": 6.226, "youngs_modulus_gpa": 84.642, "mean_coordination": 5.414, "mean_bond_length_angstrom": 1.939, "formation_energy_ev_per_atom": -3.095, "bulk_modulus_gpa": 61.28, "shear_modulus_gpa": 33.329, "failures": [], "structure_from_the_learned_potential": {"cubic_cell_side_angstrom": 10.892, "positions_angstrom": {"O": [[4.448, 9.8, 2.847], [3.319, 7.718, 5.418], [9.058, 10.724, 1.594], [7.251, 7.339, 10.525], [1.852, 0.78, 4.531], [8.495, 2.861, 6.381], [5.954, 2.983, 1.285], [10.727, 0.918, 6.173], [9.685, 6.543, 10.383], [7.583, 5.974, 8.48], [0.469, 10.567, 8.75], [4.875, 6.734, 8.902], [5.445, 10.034, 5.594], [0.413, 6.593, 3.395], [4.855, 1.645, 9.528], [7.427, 8.833, 7.813], [5.801, 4.324, 3.572], [1.572, 5.805, 5.436], [7.382, 6.069, 2.7], [3.127, 5.38, 3.257], [4.741, 6.293, 0.837], [5.937, 7.124, 6.195], [10.115, 7.485, 8.153], [2.905, 7.544, 2.163], [9.166, 7.977, 1.833], [7.699, 8.236, 4.404], [0.964, 3.003, 6.784], [1.565, 8.942, 3.82], [3.087, 4.131, 10.824], [3.848, 0.964, 0.647], [8.293, 2.78, 2.815], [3.97, 5.345, 6.459], [1.266, 4.902, 1.441], [1.583, 5.473, 8.153], [7.773, 0.654, 8.584], [8.957, 9.446, 10.022], [10.493, 1.019, 3.633], [2.906, 7.999, 7.985], [4.672, 8.787, 0.13], [6.713, 8.619, 1.948], [10.026, 1.89, 8.546], [2.62, 3.319, 4.961], [9.328, 4.956, 1.836], [6.297, 4.117, 7.182], [5.455, 3.992, 9.699], [3.434, 3.008, 2.055], [0.265, 2.377, 1.31], [5.764, 1.398, 7.029], [0.105, 3.588, 3.94], [4.8, 1.771, 4.082], [3.424, 3.188, 7.603], [1.737, 2.146, 9.74], [6.423, 10.815, 0.071], [0.024, 4.256, 10.063], [5.145, 7.11, 3.593], [5.207, 10.121, 8.542], [7.043, 10.803, 3.379], [2.863, 9.72, 9.732], [0.899, 9.301, 6.328], [2.5, 0.461, 7.413], [7.286, 4.977, 0.39], [8.01, 5.444, 5.338], [8.743, 1.843, 0.233], [9.764, 4.815, 7.654], [2.31, 6.819, 10.588], [8.074, 0.029, 6.144], [9.791, 9.547, 4.071]], "Ta": [[6.488, 10.466, 7.09], [7.208, 4.207, 2.16], [4.932, 8.152, 2.028], [8.324, 9.366, 2.881], [5.165, 2.876, 8.0], [8.459, 7.893, 9.029], [9.617, 1.647, 2.071], [6.772, 6.7, 4.524], [0.549, 10.215, 4.68], [4.426, 2.782, 0.248], [2.212, 7.07, 4.008], [4.043, 3.485, 3.681], [10.736, 5.744, 8.849], [2.235, 4.541, 6.601], [4.553, 10.612, 10.262], [8.135, 0.245, 10.39], [1.873, 9.712, 7.901], [0.913, 1.57, 8.203]], "Ti": [[4.27, 7.05, 6.847], [8.551, 6.549, 0.955], [8.043, 4.578, 6.878], [0.006, 4.981, 2.774], [1.22, 3.454, 0.158], [6.295, 5.774, 9.776], [9.028, 1.313, 7.024], [3.011, 5.871, 1.241], [0.814, 2.204, 4.942], [3.546, 7.764, 9.785], [5.365, 0.027, 3.967]]}}, "structure_relaxed_by_dft": {"cubic_cell_side_angstrom": 10.9, "positions_angstrom": {"O": [[4.457, 9.839, 2.83], [3.342, 7.725, 5.412], [9.032, 10.729, 1.611], [7.236, 7.349, 10.544], [1.877, 0.78, 4.546], [8.481, 2.845, 6.36], [5.958, 3.02, 1.336], [10.733, 0.912, 6.17], [9.672, 6.552, 10.397], [7.581, 5.978, 8.498], [0.48, 10.576, 8.753], [4.893, 6.747, 8.919], [5.422, 10.036, 5.602], [0.418, 6.59, 3.394], [4.854, 1.656, 9.54], [7.403, 8.829, 7.826], [5.849, 4.406, 3.633], [1.589, 5.839, 5.45], [7.393, 6.102, 2.665], [3.147, 5.405, 3.268], [4.765, 6.285, 0.839], [5.961, 7.087, 6.194], [10.111, 7.471, 8.156], [2.922, 7.546, 2.151], [9.175, 7.987, 1.858], [7.693, 8.186, 4.392], [0.967, 2.996, 6.769], [1.568, 8.954, 3.792], [3.085, 4.122, 10.815], [3.834, 0.993, 0.649], [8.311, 2.763, 2.839], [3.973, 5.357, 6.482], [1.293, 4.885, 1.452], [1.555, 5.45, 8.163], [7.765, 0.635, 8.588], [8.956, 9.445, 10.026], [10.536, 1.01, 3.624], [2.934, 8.013, 7.989], [4.656, 8.803, 0.135], [6.718, 8.656, 1.929], [10.018, 1.875, 8.531], [2.626, 3.344, 4.949], [9.325, 4.951, 1.853], [6.3, 4.12, 7.182], [5.466, 3.991, 9.718], [3.45, 3.06, 2.067], [0.286, 2.357, 1.315], [5.771, 1.397, 7.035], [0.111, 3.596, 3.939], [4.822, 1.814, 4.088], [3.42, 3.187, 7.596], [1.724, 2.153, 9.729], [6.419, 10.831, 0.067], [10.894, 4.258, 10.109], [5.154, 7.14, 3.588], [5.197, 10.134, 8.549], [7.032, 10.801, 3.42], [2.868, 9.743, 9.733], [0.92, 9.312, 6.319], [2.497, 0.476, 7.389], [7.306, 4.977, 0.39], [8.059, 5.412, 5.313], [8.762, 1.853, 0.239], [9.749, 4.777, 7.679], [2.331, 6.81, 10.595], [8.076, 0.004, 6.145], [9.779, 9.567, 4.115]], "Ta": [[6.482, 10.463, 7.097], [7.253, 4.216, 2.172], [4.931, 8.178, 2.026], [8.31, 9.361, 2.921], [5.164, 2.875, 8.006], [8.453, 7.89, 9.034], [9.623, 1.634, 2.066], [6.76, 6.634, 4.513], [0.556, 10.222, 4.673], [4.439, 2.805, 0.262], [2.212, 7.087, 4.001], [4.078, 3.533, 3.696], [10.718, 5.73, 8.87], [2.235, 4.545, 6.602], [4.542, 10.638, 10.269], [8.143, 0.243, 10.405], [1.888, 9.723, 7.896], [0.912, 1.564, 8.182]], "Ti": [[4.288, 7.068, 6.839], [8.531, 6.585, 0.967], [8.05, 4.566, 6.865], [0.011, 4.98, 2.77], [1.213, 3.439, 0.155], [6.301, 5.769, 9.802], [9.023, 1.302, 7.012], [3.025, 5.863, 1.237], [0.831, 2.202, 4.926], [3.568, 7.77, 9.791], [5.346, 0.046, 3.983]]}}, "run_times": ["melt and quench on the learned potential PET-MAD-S 1.6 (with VASP's single points, to correct its pressure), 5 runs (96 to 103 atoms): 6,305 to 7,083 s each on 4 vCPUs (Intel Xeon).", "r²SCAN+rVV10 relaxation in VASP, 6 runs (96 to 103 atoms): 737 to 2,125 s each on 16 vCPUs (AMD EPYC).", "r²SCAN response to a field in VASP, 4 runs (96 to 103 atoms): 1,374 to 3,543 s each on 16 vCPUs (AMD EPYC, Intel Xeon).", "r²SCAN+rVV10 force constants in VASP, 4 runs (96 to 103 atoms): 608 to 1,209 s each on 16 vCPUs (AMD EPYC).", "r²SCAN+rVV10 elastic constants in VASP, 6 runs (96 to 103 atoms): 835 to 1,328 s each on 16 vCPUs (AMD EPYC, Intel Xeon).", "HSE06 levels in VASP, 4 runs (96 to 103 atoms): 181 to 357 s each on 16 vCPUs (AMD EPYC).", "r²SCAN optical spectrum in VASP, 4 runs (96 to 103 atoms): 520 to 1,040 s each on 16 vCPUs (AMD EPYC).", "r²SCAN response to a field in VASP (again, by damped steps, as the Born charges had missed their sum rule) (103 atoms): 3,662 s on 16 vCPUs (AMD EPYC).", "melt and quench on the learned potential PET-MAD-S 1.6 (96 atoms): 4,000 s on 4 vCPUs (Intel Xeon)."]}